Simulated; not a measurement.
{"formula": "(NH4)2VF5", "space_group": "Pnma", "property": "magnetic ground state among collinear orders", "method": {"name": "r²SCAN+U+rVV10 (U = 1 eV on V)", "program": "dft", "known_error": "On oxides and halides with a U in our tests, it told rightly whether a magnet has a net moment or is an antiferromagnet in 158 of 184, missed measured ordered moments by 0.3 μB on average, and gave an order to 10 of 11 that really have none. Its competing phases and elements may have used one too. Put on one zero, their energies agreed within 0.13 meV per atom in nine of ten, but about one magnetic run in fifty ended in another state."}, "notes": ["The moments are spins alone, and a site's is that within a sphere whose radius is about 0.4 of its atom's shortest bond.", "In our tests on oxides, the gap in r²SCAN with a U missed measured ones by 0.5 eV on average, and was about as often too wide as too narrow."], "caution": "Some of these results are doubtful; see the notes after them.", "structure": {"cell": {"a": 6.166, "b": 7.502, "c": 11.095}, "sites": [["N", "4c", -0.0037, 0.25, 0.3654], ["N", "4c", 0.438, 0.25, 0.7984], ["H", "4c", 0.0661, 0.25, 0.642], ["H", "4c", 0.1594, 0.25, 0.3805], ["H", "4c", 0.2984, 0.25, 0.8491], ["H", "4c", 0.4686, 0.25, 0.2257], ["H", "8d", 0.0721, 0.6369, 0.5979], ["H", "8d", 0.0517, 0.637, 0.2461], ["V", "4a", 0, 0, 0], ["F", "4c", 0.1045, 0.25, 0.9723], ["F", "8d", 0.0936, 0.5467, 0.8388], ["F", "8d", 0.2184, 0.0567, 0.5599]], "relaxed_in": "r²SCAN+U+rVV10 (U = 1 eV on V)", "starting_structure": "a measured one from the Crystallography Open Database"}, "values": {"magnetic_order": "antiferromagnetic", "kind_of_order_is_decided_in_this_method": false, "net_moment_μB_per_formula_unit": 0.0, "site_moments_μB": {"V": [1.52, -1.52]}, "list_of_orders": [{"order": "the ground state's order (spins opposed in all of the V–V pairs at 3.75 Å, none at 6.17 Å and none at 6.35 Å)", "energy_meV_per_magnetic_atom": -0.8}, {"order": "spins opposed in all of the V–V pairs at 3.75 Å, none at 6.17 Å and half at 6.35 Å", "energy_meV_per_magnetic_atom": -0.8}, {"order": "spins opposed in all of the V–V pairs at 3.75 Å, all at 6.17 Å and half at 6.35 Å", "energy_meV_per_magnetic_atom": -0.8}, {"order": "spins opposed in all of the V–V pairs at 3.75 Å, none at 6.17 Å and all at 6.35 Å", "energy_meV_per_magnetic_atom": -0.8}, {"order": "parallel spins", "energy_meV_per_magnetic_atom": 0}]}, "ground_state": {"method": "r²SCAN+U+rVV10", "program": "dft", "energy_above_hull_meV_per_atom": 0}, "notes_on_the_results": {"notes": ["By their coarse meshes of k-points, the list's energies can be several meV off.", "The lowest orders that were compared lie within 1 meV per magnetic atom of each other, so in this method the crystal would order only below about 10 K, if at all, unless other pairs of spins couple more strongly.", "The magnetic order is undecided, since the lowest states are too close to rank with confidence. One of them has a net moment of 1.0 μB per formula unit, and the values are for another. Spins are opposed in all of the V–V pairs at 3.75 Å. The spins form alternating (010) layers, 3.8 Å apart.", "This is the lowest state found from 15 collinear starts. The list's distances and energies, per V, are from rougher runs with fewer k-points, on the structure relaxed from parallel spins. With the two compared states relaxed and with the full k-points, this state lies 0.9 meV per V below parallel spins. The gap depends on the order: in r²SCAN+U+rVV10 and on the same k-points, another state, with a net moment of 1.0 μB per formula unit, has a gap that is 0.22 eV narrower. The list leaves out further states, from −0.4 up.", "The electrons with a U may settle in several states, and this is the lowest that a search found in this cell."]}}